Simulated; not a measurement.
{"formula": "CeAu4Si2", "space_group": "Cmmm", "property": "surface energy and work function", "of": {"face": "(0 1 0)", "termination": "2 Au, with Si at 1.19 Å beneath it as cut"}, "method": {"name": "r²SCAN on a slab", "program": "dft", "known_error": "In our r²SCAN tests on four faces of Fe and Ni, work functions were 0.25 to 1.0 eV too low, and Fe's mean surface energy matched measurement; other magnets' are untested."}, "notes": ["The slab was started in the crystal's magnetic order, and no other was tried at the face.", "Its f electrons can settle in other orbitals than the crystal's, which isn't checked directly. In our tests that moved a metal's surface energy by about 0.1 J/m², and made an oxide's far too high.", "The surface stress is rough: in our test on one face of a metal, it went from 0.8 to 1.9 N/m with the mesh and the thickness.", "The moments are sizes, for each element's outermost atoms, however deep those lie. Each is within a sphere whose radius is about 0.4 of its atom's shortest bond, so a change in that bond at the face changes the value by that alone.", "The cut breaks 41.5 Au–Au (3.01 to 3.02 Å) bonds per nm², for the two new faces together.", "The slab is bare and stoichiometric. A learned potential (PET-OMat) chose its cut and starting positions, from which r²SCAN relaxed it. A reconstruction may have been missed, and no other thickness was tried.", "The values leave out spin–orbit coupling.", "The remaining notes are on the crystal's structure and ground state.", "r²SCAN leaves the 4f electron of trivalent Ce at the Fermi level, which can make an insulator a metal. A partly filled 4f shell has several states in r²SCAN, and a calculation can end in one that is up to 0.1 eV per atom above the lowest.", "r²SCAN can give a metal moments that are too large, or that the real one lacks, and can choose the wrong order."], "caution": "Some of these results are doubtful; see the notes after them.", "structure": {"cell": {"a": 4.385, "b": 13.661, "c": 4.396}, "sites": [["Ce", "2a", 0, 0, 0], ["Au", "4i", 0, 0.3253, 0], ["Au", "4j", 0, 0.1742, 0.5], ["Si", "4j", 0, 0.413, 0.5]], "relaxed_in": "r²SCAN", "starting_structure": "a calculated one from the Materials Project", "slab": {"atoms": 14, "thickness_A": 13.7, "surface_cell": {"a": 4.4, "b": 4.38, "gamma": 90.0}}}, "values": {"surface_energy_J_per_m2": 0.98, "work_function_eV": 4.27, "tensile_surface_stress_averaged_over_directions_N_per_m": -0.8, "outer_atoms_move_out_from_slab_middle_A": {"Au": -0.11}, "moment_within_spheres_of_topmost_atoms_μB": {"Ce": 1.0}, "their_moment_within_spheres_in_the_crystal_μB": {"Ce": 0.98}}, "ground_state": {"method": "r²SCAN", "program": "dft", "energy_above_hull_meV_per_atom": 0, "magnetic_order": "ferromagnetic", "kind_of_order_is_decided_in_this_method": false}, "notes_on_the_results": {"notes": ["Those differ slightly, which adds to the error of any difference between the runs, and can by itself fail a check.", "The remaining notes are on the crystal's structure and ground state.", "The magnetic order is undecided, since the lowest states are too close to rank with confidence."]}, "run_times": {"this_property": ["The learned potential PET-OMat, first guess at the structure, which DFT may not use (7 atoms): 9 s on 4 vCPUs (AMD EPYC).", "The learned potential PET-OMat, screening and relaxations of candidate slabs, 3 runs (at most 96 atoms): from 55 s (1 face) to 5.2 min (13 faces) on 16 vCPUs (AMD EPYC), summing to 7.1 min.", "r²SCAN relaxation in a fixed cell, 2 runs (81 k-points, spin-polarised, cell with vacuum): 2.5 min (14 atoms, 5 steps) and 15 min (21 atoms, 6 steps) on 16 vCPUs (AMD EPYC).", "r²SCAN relaxation in a fixed cell, 3 runs (spin-polarised, cell with vacuum): from 45 min (21 atoms, 54 k-points, 6 steps) to 3.7 h (42 atoms, 30 k-points, 13 steps) on 32 vCPUs, summing to 6.0 h.", "r²SCAN single point, 3 runs (spin-polarised, cell with vacuum): from 1.7 min (14 atoms, 169 k-points) to 23 min (42 atoms, 52 k-points) on 16 vCPUs (AMD EPYC), summing to 44 min.", "r²SCAN single point, 2 runs (spin-polarised, cell with vacuum): 9.9 min (42 atoms, 56 k-points) and 18 min (21 atoms, 104 k-points) on 32 vCPUs (AMD EPYC).", "r²SCAN single point, 5 runs (spin-polarised): from 38 s (7 atoms, 1,690 k-points) to 84 s (14 atoms, 896 k-points) on 16 vCPUs (AMD EPYC), summing to 4.4 min.", "r²SCAN relaxation in a fixed cell, with its SCF unconverged, 3 runs (spin-polarised, cell with vacuum): from 15 min (42 atoms, 27 k-points) to 29 min (42 atoms, 30 k-points) on 16 vCPUs (AMD EPYC), summing to 71 min.", "r²SCAN single point, with its SCF unconverged (21 atoms, 104 k-points, spin-polarised, cell with vacuum): 20 min on 16 vCPUs (AMD EPYC).", "Together these used 250 vCPU-hours.", "These runs were for 5 cuts of its faces together."]}}